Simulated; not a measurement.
{"title": "The residual resistivity of Co (hcp) with O between the sites, 12.0 for each 100 of all its sites", "composition, at.%": {"Co": 89.3, "O": 10.7}, "the perfect crystal": "Co (hcp), P6_3/mmc (194)", "series": ["The residual resistivity of Co (hcp) with O between the sites", "The residual resistivity of Co (hcp) with defects, about 12 for each 100 of all the crystal's sites", "The residual resistivity of conductors with O between the sites, about 12 for each 100 of all the crystal's sites"], "method": "The Kubo–Greenwood formula, summed by our own script on the levels and velocities of plane-wave PAW DFT in VASP 6.6.1, in PBEsol, r²SCAN and LDA, all on structures that PBEsol relaxed at 520 eV on 2×2×2 k-points. Each method has one self-consistent run on each cell, on 8 other inequivalent k-points, at 400 eV, with a Gaussian smearing of 0.1 eV and the PBE PAW datasets O and Co. The moments are collinear and began parallel, but were free to turn over, and no other magnetic order was tried. Each spin's resistivity is fitted alone, and the two are combined in parallel, as if no spin flipped. PBEsol comes first, since r²SCAN tends to overestimate metals' moments. A periodic cell conducts perfectly by itself, so each one's conductivity, as a mean over directions, was summed with an added scattering rate η of 0.1 to 0.5 eV (a Lorentzian's half width), and fitted to 1/(ρ + aη) + cη. The result is the cells' mean ρ, and the extrapolation is our own. The atoms are at rest, so it leaves out phonons, as well as grain boundaries, surfaces, spin–orbit coupling and localisation beyond the cell.", "structures found by": "Three supercells of different shapes each had 192 Co sites. In each, 23 O atoms were put at random, but at least 2.45 Å apart, on images of one place. That place is the lowest that the learned potential PET-MAD found for a lone one, by relaxing it from 4 holes and points between neighbours. Each cell was shaken and relaxed on PET-MAD, and PBEsol then relaxed its atoms and its cell. The disorder is frozen in, and wasn't annealed. We didn't calculate whether the crystal would hold so much, or would hold it in this form, so a real film may instead have other defects, clusters or a second phase.", "our tests": "We compared about 680 of our results with about 3 defects for each 100 sites, in PBEsol, with the dilute limit by another method and program, which they needn't match exactly. In hosts with ample carriers, about 530 defects with no spin gave a median of 0.99 times that limit, with four fifths between 0.78 and 1.22 times, and all between 0.3 and 2.5. Another 70 weak scatterers, whose limit is under 5 µΩ·cm, gave 0.8 to 2.3 times, and 34 that were run with spin 0.2 to 1.9. In semimetals and other hosts with few carriers, 46 gave 0.1 to 3.3 times. That leaves out the cases that we call unresolved and ten whose guests lay in another place, and no larger amount was compared. The functionals share these errors, so their spread is no bound on them.", "lab check": "This method narrowly passed its lab check on crystals. r²SCAN (or PBEsol, for three with moments) was off by a factor of 1.32 on average, where our limit for passing is 1.35, against the measured residual resistivities of 21 crystals with 2 to 26% of vacancies or solutes. It gave 0.6 to 1.3 times the measured value, but 3.5 times for one nitride whose perfect crystal is unstable. It put in the right order all ten pairs that differ only in amount, and whose measured values differ by over 20%. None had interstitials or exchanged atoms, and none was of NiAl, TiN, Ru, Mo, Rh or Ir.", "doubts": ["Its moments began parallel, and its electrons' spins never flip. Unaligned moments or spin–orbit coupling could raise the value. r²SCAN tends to overestimate metals' moments."], "results": {"PBEsol": {"the residual resistivity, in µΩ·cm": 108, "the same from each cell alone, µΩ·cm": [111, 108, 106], "the same from η of 0.2 to 0.6 eV, µΩ·cm": 111, "the same for each spin alone, along the starting moments and against them, as a mean over the cells with spin, µΩ·cm": [280, 180], "the same for the perfect crystal, which should give zero, µΩ·cm": 0.3, "the perfect crystal's for each spin alone, µΩ·cm": [0.3, 3.0], "states at the Fermi level, per eV and atom": 0.91, "the perfect crystal's states there": 0.84, "mean and largest size of an atom's moment, μB": [1.49, 1.82], "each cell's net moment and the sum of its atoms' moments' sizes, μB": [[319.8, 319.8], [320.8, 320.8], [319.6, 319.6]]}, "r²SCAN": {"the residual resistivity, in µΩ·cm": 102, "the same from each cell alone, µΩ·cm": [102, 101, 103], "the same from η of 0.2 to 0.6 eV, µΩ·cm": 104, "the same for each spin alone, along the starting moments and against them, as a mean over the cells with spin, µΩ·cm": [180, 230], "the same for the perfect crystal, which should give zero, µΩ·cm": 0.0, "the perfect crystal's for each spin alone, µΩ·cm": [0.0, 4.3], "states at the Fermi level, per eV and atom": 0.72, "the perfect crystal's states there": 0.76, "mean and largest size of an atom's moment, μB": [1.7, 2.08], "each cell's net moment and the sum of its atoms' moments' sizes, μB": [[365.7, 365.7], [364.5, 364.5], [366.2, 366.2]]}, "LDA": {"the residual resistivity, in µΩ·cm": 106, "the same from each cell alone, µΩ·cm": [108, 106, 105], "the same from η of 0.2 to 0.6 eV, µΩ·cm": 108, "the same for each spin alone, along the starting moments and against them, as a mean over the cells with spin, µΩ·cm": [290, 170], "the same for the perfect crystal, which should give zero, µΩ·cm": 0.6, "the perfect crystal's for each spin alone, µΩ·cm": [0.8, 2.5], "states at the Fermi level, per eV and atom": 1.0, "the perfect crystal's states there": 0.88, "mean and largest size of an atom's moment, μB": [1.4, 1.69], "each cell's net moment and the sum of its atoms' moments' sizes, μB": [[301.2, 301.2], [302.6, 302.6], [300.8, 300.8]]}}, "the methods' range, as % of their mean": 6, "the resistivity over the number of defects for each 100 of all the sites, µΩ·cm": {"PBEsol": 9.0, "r²SCAN": 8.5, "LDA": 8.8}, "each element's rough share of the states at the Fermi level within the atoms' spheres, in PBEsol, %": {"Co": 97, "O": 3}, "the relaxed cells, in PBEsol": {"density, g/cm³": 8.86, "the perfect crystal's density, g/cm³": 9.47, "swelling over the perfect crystal with as many sites, % by volume (unsure by 0.5 points or more)": 10.4, "a guest's mean number of host atoms within 1.25 times its distance from the second nearest": {"Co": 5.9}, "the largest principal strain of any cell against the perfect crystal, at equal volumes, % (unsure by up to 2 points)": 1.7, "rms move of the atoms from their sites, Å": 0.19, "shortest and typical distance from an atom of the first element to the nearest of the second, Å": {"O–O": [2.37, 2.52], "O–Co": [1.79, 1.89], "Co–Co": [2.24, 2.37]}}, "the first cell": {"vectors, Å": [[11.442, 2.174, 4.038], [5.124, -0.047, -12.196], [-2.596, 13.249, 0.036]], "atoms, Å": [["O", 7.67, 4.63, 1.81], ["O", 12.71, 13.16, -6.06], ["O", 3.85, 2.18, -2.09], ["O", 8.64, 6.15, -8.37], ["O", 10.2, 4.41, -6.09], ["O", 1.22, 2.22, -0.03], ["O", 7.43, 4.6, -9.77], ["O", 7.59, 13.16, -4.09], ["O", 1.22, 10.98, -0.06], ["O", 13.9, 6.62, -6.09], ["O", 11.46, 6.53, -6.14], ["O", 6.39, 2.3, -8.2], ["O", 5.14, 8.82, 1.93], ["O", 8.99, 2.12, -0.13], ["O", 7.57, 13.11, -8.02], ["O", 6.32, 6.61, 2.13], ["O", 0.05, 4.43, 0.09], ["O", 0.02, 8.87, -4.05], ["O", 8.84, 11.06, -4.05], ["O", 6.3, 11.04, -8.08], ["O", 3.89, 10.92, 1.88], ["O", 10.1, 4.41, 0.02], ["O", 1.2, 11.02, -5.99], ["Co", 5.02, 1.34, -11.08], ["Co", 6.39, 0.6, -9.18], ["Co", 1.31, 3.75, -3.09], ["Co", 2.57, 3.13, -1.06], ["Co", 6.64, 3.56, -11.01], ["Co", 7.99, 2.7, -9.2], ["Co", 5.01, 6.03, -11.14], ["Co", 5.99, 5.32, -8.97], ["Co", 3.78, 8.09, -11.16], ["Co", 4.94, 7.39, -9.1], ["Co", 3.76, 3.7, -7.03], ["Co", 5.08, 2.94, -5.07], ["Co", 3.85, 3.81, -3.12], ["Co", 5.24, 2.98, -1.05], ["Co", 3.99, 3.52, 0.89], ["Co", 10.36, 2.69, -9.15], ["Co", 2.51, 5.89, -7.02], ["Co", 3.79, 5.12, -5.05], ["Co", 2.58, 5.88, -3.04], ["Co", 3.84, 5.19, -1.03], ["Co", 2.57, 5.92, 0.99], ["Co", 9.26, 4.71, -9.34], ["Co", 1.4, 7.99, -3.0], ["Co", 2.56, 7.33, -1.03], ["Co", 6.31, 7.97, -11.16], ["Co", 7.4, 7.4, -9.14], ["Co", -0.01, 10.44, -2.98], ["Co", 1.29, 9.39, -1.09], ["Co", 4.98, 10.18, -11.12], ["Co", 6.23, 9.41, -9.15], ["Co", 3.79, 12.44, -11.14], ["Co", 4.91, 11.75, -9.17], ["Co", 6.29, 3.79, -6.99], ["Co", 7.57, 2.94, -5.05], ["Co", 6.4, 3.7, -3.09], ["Co", 7.57, 2.97, -1.14], ["Co", 6.34, 3.53, 0.95], ["Co", 12.79, 2.69, -9.03], ["Co", 4.95, 5.91, -7.0], ["Co", 6.27, 5.15, -5.02], ["Co", 5.08, 5.89, -3.03], ["Co", 6.38, 5.14, -1.09], ["Co", 5.09, 5.8, 0.86], ["Co", 11.49, 4.83, -9.02], ["Co", 3.76, 8.07, -7.05], ["Co", 5.05, 7.31, -5.03], ["Co", 3.83, 8.05, -3.03], ["Co", 5.11, 7.35, -1.05], ["Co", 3.71, 7.98, 0.93], ["Co", 9.94, 7.36, -9.05], ["Co", 2.6, 10.22, -7.11], ["Co", 3.87, 9.49, -5.02], ["Co", 2.61, 10.29, -3.01], ["Co", 3.86, 9.49, -1.07], ["Co", 2.48, 10.02, 0.99], ["Co", 8.75, 9.4, -8.97], ["Co", 1.19, 12.64, -7.08], ["Co", 2.57, 11.83, -4.96], ["Co", 1.25, 12.49, -3.03], ["Co", 2.65, 11.76, -1.09], ["Co", 1.2, 12.58, 1.0], ["Co", 7.7, 11.66, -9.3], ["Co", 2.46, 1.4, -3.1], ["Co", 3.91, 0.59, -1.04], ["Co", 2.66, 1.37, 0.97], ["Co", 6.32, 13.87, -9.24], ["Co", 8.87, 3.51, -7.1], ["Co", 10.18, 2.84, -5.0], ["Co", 8.91, 3.67, -3.09], ["Co", 10.39, 2.88, -1.23], ["Co", 8.86, 3.39, 1.21], ["Co", 10.2, 2.84, 3.07], ["Co", 7.39, 5.91, -6.97], ["Co", 8.74, 5.16, -5.02], ["Co", 7.6, 5.89, -3.07], ["Co", 8.83, 5.23, -1.15], ["Co", 7.74, 6.18, 0.76], ["Co", 9.0, 5.12, 3.03], ["Co", 6.24, 8.04, -7.04], ["Co", 7.56, 7.34, -5.04], ["Co", 6.32, 8.05, -3.07], ["Co", 7.64, 7.41, -1.16], ["Co", 6.58, 8.19, 0.83], ["Co", 7.74, 7.45, 3.08], ["Co", 4.94, 10.2, -7.03], ["Co", 6.28, 9.46, -5.07], ["Co", 5.06, 10.24, -3.05], ["Co", 6.39, 9.54, -1.12], ["Co", 5.34, 10.36, 0.75], ["Co", 11.59, 9.58, -9.11], ["Co", 3.69, 12.5, -7.04], ["Co", 4.93, 11.69, -5.03], ["Co", 3.8, 12.51, -3.04], ["Co", 5.06, 11.74, -1.08], ["Co", 3.87, 12.58, 0.93], ["Co", 10.32, 11.72, -9.13], ["Co", 5.0, 1.45, -7.05], ["Co", 6.35, 0.71, -5.08], ["Co", 5.23, 1.4, -3.13], ["Co", 3.81, 13.93, -1.03], ["Co", 5.16, 1.39, 0.97], ["Co", 9.02, 13.86, -9.15], ["Co", 11.55, 3.42, -7.09], ["Co", 12.79, 2.85, -5.06], ["Co", 11.52, 3.65, -3.05], ["Co", 12.77, 2.92, -1.04], ["Co", 11.54, 3.56, 0.98], ["Co", 1.22, 0.59, -1.04], ["Co", 9.99, 6.0, -7.15], ["Co", 11.59, 5.0, -4.86], ["Co", 10.16, 5.88, -3.05], ["Co", 11.53, 5.19, -1.07], ["Co", 10.21, 6.09, 0.94], ["Co", 11.32, 5.07, 2.78], ["Co", 8.79, 8.11, -6.98], ["Co", 10.07, 7.38, -5.01], ["Co", 8.89, 8.03, -3.06], ["Co", 10.16, 7.39, -1.07], ["Co", 8.99, 8.18, 0.98], ["Co", 10.11, 7.4, 2.99], ["Co", 7.63, 10.14, -7.05], ["Co", 8.86, 9.44, -5.08], ["Co", 7.51, 10.16, -3.03], ["Co", 8.88, 9.52, -1.06], ["Co", 7.73, 10.33, 0.97], ["Co", 8.9, 9.58, 3.04], ["Co", 6.02, 12.59, -6.91], ["Co", 7.35, 11.58, -5.21], ["Co", 6.19, 12.39, -3.03], ["Co", 7.6, 11.73, -1.02], ["Co", 6.41, 12.47, 1.0], ["Co", 7.64, 11.74, 3.02], ["Co", 7.64, 1.46, -7.01], ["Co", 6.17, 14.03, -5.03], ["Co", 7.62, 1.48, -3.06], ["Co", 6.33, 13.77, -1.1], ["Co", 7.61, 1.34, 1.03], ["Co", 6.37, 13.89, 3.05], ["Co", 14.03, 3.52, -7.12], ["Co", 3.79, 0.72, -9.1], ["Co", 14.0, 3.67, -3.03], ["Co", 3.83, 0.78, -5.06], ["Co", 12.78, 5.57, -7.25], ["Co", 13.99, 4.98, -5.0], ["Co", 12.73, 5.89, -2.99], ["Co", 2.55, 2.94, -5.06], ["Co", 11.4, 8.19, -7.12], ["Co", 12.64, 7.52, -4.87], ["Co", 11.4, 8.06, -3.0], ["Co", 1.27, 5.16, -5.05], ["Co", 11.49, 8.08, 1.01], ["Co", 1.35, 5.27, -1.07], ["Co", 10.16, 10.24, -7.1], ["Co", 11.42, 9.55, -5.07], ["Co", 10.23, 10.2, -2.99], ["Co", 11.46, 9.42, -1.05], ["Co", 10.12, 10.25, 1.07], ["Co", -0.02, 7.39, -1.02], ["Co", 9.02, 12.37, -7.06], ["Co", 10.24, 11.75, -5.12], ["Co", 9.03, 12.61, -2.86], ["Co", 10.0, 11.77, -0.97], ["Co", 8.88, 12.49, 1.04], ["Co", -1.32, 9.55, -1.02], ["Co", 10.16, 1.44, -7.02], ["Co", 8.97, 14.03, -5.1], ["Co", 10.21, 1.52, -3.05], ["Co", 8.9, 13.96, -0.97], ["Co", 7.71, 14.58, 1.09], ["Co", 8.87, 13.91, 3.05], ["Co", 15.22, 5.68, -7.13], ["Co", 4.9, 2.97, -9.12], ["Co", 13.96, 8.21, -7.14], ["Co", 3.74, 5.21, -8.98], ["Co", 12.71, 10.23, -7.12], ["Co", 2.5, 7.39, -9.08], ["Co", 12.7, 10.17, -3.05], ["Co", 2.6, 7.26, -5.05], ["Co", 11.38, 12.35, -7.18], ["Co", 12.69, 11.58, -5.0], ["Co", 11.38, 12.38, -3.06], ["Co", 1.55, 9.37, -5.06], ["Co", 10.19, 14.6, -7.07], ["Co", 11.33, 13.98, -4.98], ["Co", 10.13, 14.76, -3.01], ["Co", -0.15, 11.92, -4.99], ["Co", 10.13, 14.69, 1.03], ["Co", -0.16, 11.83, -1.05], ["Co", 14.06, 12.38, -7.19], ["Co", 3.75, 9.51, -9.11], ["Co", 12.7, 14.72, -7.15], ["Co", 2.58, 11.82, -9.03]]}, "run_times": ["relaxations with the learned potential PET-MAD, and not DFT, 5 runs (57 to 215 atoms): 23 to 97 s each on 4 vCPUs (AMD EPYC, Intel Xeon).", "PBEsol test for moments, in VASP, 4 runs (192 to 215 atoms): 2,437 to 6,010 s each on 32 vCPUs (AMD EPYC).", "PBEsol relaxation, in VASP, 12 runs (192 to 215 atoms): 1,416 to 23,733 s each on 32 vCPUs (AMD EPYC, Intel Xeon).", "single point with optical matrix elements, in VASP, with no result as it ran out of memory, 8 runs: 10,794 to 19,631 s each on 32 vCPUs (AMD EPYC, Intel Xeon).", "r²SCAN single point with optical matrix elements, in VASP, 6 runs (192 to 215 atoms): 5,878 to 16,732 s each on 32 vCPUs (AMD EPYC, Intel Xeon).", "PBEsol single point with optical matrix elements, in VASP, 6 runs (192 to 215 atoms): 4,151 to 23,134 s each on 32 vCPUs (AMD EPYC, Intel Xeon).", "LDA single point with optical matrix elements, in VASP, 6 runs (192 to 215 atoms): 5,958 to 16,831 s each on 32 vCPUs (AMD EPYC, Intel Xeon).", "single point with optical matrix elements, in VASP, with no result as it stopped with an error, 4 runs: 15,295 to 18,105 s each on 32 vCPUs (AMD EPYC, Intel Xeon).", "single point with optical matrix elements, in VASP, with no result as it passed its time limit: 36,004 s on 32 vCPUs (AMD EPYC)."]}